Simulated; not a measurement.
{"formula": "Y3NiIr2Al3", "space_group": "P-62m", "property": "orbital make-up of the electronic states", "method": {"name": "r²SCAN, with Löwdin's projections of the states", "program": "our DFT code", "known_error": "In our tests on 61 crystals, our DFT code and VASP agreed within 0.05 eV on a centre and 1 point on a share nine times in ten, but another choice of orbitals often changes a share by 10 to 60% of itself, and typically moves a centre by 0.1 eV, or by 0.3 for an early metal's d and 0.7 for a metal's p."}, "notes": ["Our DFT code projects the states on free atoms' orbitals, made orthogonal by Löwdin's method, and our own script averages over energy, so counts and shares are approximate.", "A shell's centre is the mean energy of the middle 80% of its filled states, over all its element's atoms, and its marks are the means around their 10% and 90% points. Its count includes its share of the bonds, so a formally empty shell has one too.", "Energies are from the Fermi level, and states are counted down to −12 eV, or −17 for Y 4d and Al 3p. A shell may have gaps between its marks, so its centre is a mean and needn't be a level. Weight in a distant band can pull a mark far out, and the centre too.", "Densities of states are of both spins, and are converged to about 5%, except beside narrow peaks and in dips. Those at the Fermi level are averaged over about 0.1 eV, so beside a steep edge they take in its tail.", "The rest of the states lies in shells that aren't named, such as most elements' outer s, or in no orbital, as between the atoms. Most metals' empty p shells aren't projected on, so their neighbours' counts and shares take in part of that weight.", "The d shell of Y is wide enough to take in part of the neighbours' states, so its weight in the filled states and at the Fermi level can be too high.", "These states are calculated without spin–orbit coupling, which would split Ir 5d."], "structure": {"cell": {"a": 6.896, "c": 4.063}, "sites": [["Y", "3f", 0.4094, 0, 0], ["Ni", "1a", 0, 0, 0], ["Ir", "2d", "1/3", "2/3", 0.5], ["Al", "3g", 0.7665, 0, 0.5]], "relaxed_in": "r²SCAN", "starting_structure": "a calculated one from the Open Quantum Materials Database"}, "values": {"filled_shells": {"Y 4d": {"electrons_per_atom": 2.1, "centre_eV": -2.72, "lower_mark_eV": -5.2, "upper_mark_eV": -0.3}, "Ni 3d": {"electrons_per_atom": 8.9, "centre_eV": -1.99, "lower_mark_eV": -2.9, "upper_mark_eV": -1.3}, "Ir 5d": {"electrons_per_atom": 8.2, "centre_eV": -2.73, "lower_mark_eV": -3.9, "upper_mark_eV": -1.5}, "Al 3p": {"electrons_per_atom": 2.3, "centre_eV": -2.93, "lower_mark_eV": -6.0, "upper_mark_eV": -0.4}}, "states_at_the_fermi_level_per_eV_per_atom": 0.58, "mean_states_per_eV_per_atom_in_ranges_from_the_fermi_level": {"−1.5 to 0 eV": 0.52, "−0.3 to 0 eV": 0.63, "0 to 0.3 eV": 0.53, "0 to 1.5 eV": 0.53}, "shares_at_the_fermi_level_percent": {"Y 4d": 38, "Al 3p": 27, "Ir 5d": 17, "Ni 3d": 8, "the rest": 11}, "states_at_the_fermi_level_per_eV_per_atom_of_its_element": {"Y 4d": 0.66, "Ni 3d": 0.39, "Ir 5d": 0.44, "Al 3p": 0.48}}, "ground_state": {"method": "r²SCAN", "program": "our DFT code", "energy_above_hull_meV_per_atom": 39, "magnetic_order": "none"}, "notes_on_the_results": {"notes": ["Within 1.5 eV of the Fermi level the density of states, per eV and atom and averaged over about 0.1 eV, is highest (0.83) at the lower end of that range. Within 1.5 eV of the Fermi level it is lowest (0.24) at −0.95 eV."]}, "run_times": {"this_property": ["Our DFT code, r²SCAN single point with density of states (9 atoms, 324 k-points, 1,936-point k-mesh for the density of states): 57 s on 4 vCPUs (AMD EPYC)."]}}